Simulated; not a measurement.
{"formula": "Mg3GaBi2", "space_group": "C2/m", "property": "relaxed structure and formation energy", "method": {"name": "r²SCAN+rVV10", "program": "our DFT code"}, "notes": ["A learned potential took the relaxation's first steps, and DFT finished it. No distortion of lower symmetry was looked for, except any that an order of spins or orbitals brings, so the crystal may be unstable against one.", "The values with spin–orbit coupling rest on a further run, with no atom moved. All the others leave it out. In our tests on six compounds, our DFT code and VASP differed by 0.01 eV per atom on average in the coupling's effect on the formation energy.", "The hull is built from a list of measured and predicted phases of these elements, in the same method. Most of those were relaxed by a learned potential and then loosely by DFT, which in a few left the potential's cell as it was.", "Without spin–orbit coupling, which lowers free atoms of Tl, Pb, Bi and Po, the cohesive energy is too high.", "The states at the Fermi level are averaged over about 0.1 eV.", "A label such as Mg1 counts that element's sites, in the structure's order.", "The formation energy is relative to hcp Mg, α-Ga and rhombohedral Bi.", "Our list of phases has no other structure of this formula, so none was compared."], "structure": {"cell": {"a": 15.663, "b": 4.476, "c": 4.204, "beta": 100.03}, "sites": [["Mg", "2a", 0, 0, 0], ["Mg", "4i", 0.3474, 0, 0.8554], ["Ga", "2d", 0, 0.5, 0.5], ["Bi", "4i", 0.1511, 0, 0.6501]], "relaxed_in": "r²SCAN+rVV10", "before_relaxation": {"source": "a calculated one from the Alexandria database", "space_group": "C2/m", "cell": {"a": 15.988, "b": 4.778, "c": 4.055, "beta": 101.3}, "sites": [["Mg", "2a", 0, 0, 0], ["Mg", "4i", 0.3491, 0, 0.8629], ["Ga", "2d", 0, 0.5, 0.5], ["Bi", "4i", 0.1523, 0, 0.645]]}}, "values": {"formation_energy_eV_per_atom": -0.146, "energy_above_hull_meV_per_atom": 113, "cohesive_energy_eV_per_atom": 2.41, "band_gap_eV": 0.0, "states_at_fermi_level_per_eV_per_atom": 0.28, "unenhanced_sommerfeld_coefficient_mJ_per_K2_per_mol_of_atoms": 0.66, "density_g_per_cm3": 6.41, "volume_Å3_per_atom": 24.19, "magnetic_order": "none", "formation_energy_with_spin_orbit_eV_per_atom": -0.136, "band_gap_with_spin_orbit_eV": 0.0, "states_at_fermi_level_with_spin_orbit_per_eV_per_atom": 0.29, "dimensions_of_bonding": 3, "is_polar": false, "nearest_neighbours_Å": {"Mg–Bi": 3.0, "Mg–Ga": 3.03}, "neighbours": {"Mg1": "4 Bi (2 at 3.00 and 2 at 3.29 Å), 4 Ga at 3.07 Å and 4 Mg at 3.25 Å", "Mg2": "2 Ga at 3.03 and 3.29 Å, 5 Bi (1 at 3.04, 2 at 3.05 and 2 at 3.09 Å) and 2 Mg at 3.25 Å", "Ga": "8 Mg (2 at 3.03, 4 at 3.07 and 2 at 3.29 Å) and 4 Bi at 3.24 Å [cuboctahedron]", "Bi": "7 Mg at 3.00 to 3.29 Å and 2 Ga at 3.24 Å"}, "lowest_mixture_of_other_formulas": [{"formula": "Mg3Bi2", "space_group": "P-3m1", "share_of_atoms": 0.833, "formation_energy_eV_per_atom": -0.31, "structure_is_from": "the Materials Project"}, {"formula": "Ga", "share_of_atoms": 0.167}], "energy_above_that_mixture_meV_per_atom": 113}, "notes_on_the_results": {"notes": ["No moments survive from a start with parallel spins."], "on_the_method": {"known_error": "On compounds with a large volume per atom in our tests, it missed measured formation enthalpies by 0.06 eV per atom and volumes by 1.7% on average. Its competing phases and elements may have used any of our builds. Put on one zero, their energies agreed within 0.13 meV per atom in nine of ten, but about one magnetic run in fifty ended in another state."}}, "run_times": {"relaxation_and_ground_state": ["The learned potential PET-MAD, first guess at the structure, which DFT may not use (6 atoms): 13 s on 4 vCPUs (AMD EPYC).", "Our DFT code, r²SCAN+rVV10 single point, 3 runs (6 atoms): from 6 s (224 k-points, light settings) to 12 s (224 k-points, spin-polarised, light settings) on 4 vCPUs (AMD EPYC), summing to 28 s.", "Our DFT code, r²SCAN+rVV10 single point (6 atoms, 756 k-points): 10 s on 16 vCPUs (AMD EPYC).", "Our DFT code, r²SCAN+rVV10 relaxation, 2 runs (6 atoms): 10 s (256 k-points, 9 steps) and 13 s (756 k-points, 4 steps) on 16 vCPUs (AMD EPYC).", "Our DFT code, r²SCAN+rVV10 single point with band energies (6 atoms, 320 k-points, bands at 414 k-points): 14 s on 16 vCPUs (AMD EPYC).", "Our DFT code, r²SCAN+rVV10 single point with density of states (6 atoms, 135 k-points, 1,080-point k-mesh for the density of states): 6 s on 16 vCPUs (AMD EPYC).", "Our DFT code, r²SCAN+rVV10+SOC single point with density of states (6 atoms, 135 k-points, 1,080-point k-mesh for the density of states): 20 s on 16 vCPUs (AMD EPYC).", "Together these used 22 vCPU-minutes."]}}